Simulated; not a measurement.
{"formula": "BaCa3Zn2", "space_group": "C2/m", "property": "magnetic ground state among collinear orders", "method": {"name": "r²SCAN", "program": "dft", "known_error": "On metals with no moment on V to Ni or in an f shell in our tests, it told rightly whether a magnet has a net moment or is an antiferromagnet in 4 of 7, gave moments to 7 of 18 that have no magnetic order, and made weak magnets' moments several times too large. Its competing phases and elements may have used any of our builds. Put on one zero, their energies agreed within 0.13 meV per atom in nine of ten, but about one magnetic run in fifty ended in another state."}, "notes": ["The polarisation is averaged over about 0.1 eV.", "r²SCAN can give a metal moments that are too large, or that the real one lacks, and can choose the wrong order."], "caution": "Some of these results are doubtful; see the notes after them.", "values": {"magnetic_order": "ferromagnetic", "kind_of_order_is_decided_in_this_method": false, "net_moment_μB_per_formula_unit": 0.24, "magnetisation_T": 0.013, "spin_polarisation_at_fermi_level_percent": 2, "list_of_orders": [{"order": "parallel spins", "energy_meV_per_magnetic_atom": 0}, {"order": "no moments", "energy_meV_per_magnetic_atom": 27}]}, "structure": {"cell": {"a": 18.066, "b": 4.412, "c": 12.884, "beta": 122.98}, "sites": [["Ba", "4i", 0.1513, 0, 0.2271], ["Ca", "4i", 0.1481, 0, 0.7431], ["Ca", "4i", 0.4145, 0, 0.5508], ["Ca", "4i", 0.4173, 0, 0.0778], ["Zn", "4i", 0.2325, 0, 0.5381], ["Zn", "4i", 0.2345, 0, 0.0349]], "relaxed_in": "r²SCAN", "starting_structure": "a calculated one from the Alexandria database"}, "ground_state": {"method": "r²SCAN", "program": "dft", "energy_above_hull_meV_per_atom": 35}, "notes_on_the_results": {"notes": ["By their coarse meshes of k-points, the list's energies can be several meV off.", "Another structure of this formula, one from OQMD in space group P4mm, lies 13 meV per atom below the crystal.", "The magnetic order is undecided, since no order with opposed spins was tried. The values are for parallel spins. The moment lies between the atoms.", "This is the lowest state found from two collinear starts. The list's distances and energies, per magnetic atom, are from rougher runs with fewer k-points, on the structure relaxed from parallel spins. With the two compared states relaxed and with the full k-points, the best other state lies 23 meV per magnetic atom higher. Most of the moment lies outside the spheres of the atoms that count as magnetic, so these energies aren't couplings between those atoms' spins. The atoms that count as magnetic here are half of the Zn."]}}